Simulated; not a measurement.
{"formula": "Y3Rh4Sn", "space_group": "R-3m", "property": "Mössbauer parameters", "of": {"nucleus": "119Sn"}, "method": {"name": "r²SCAN", "program": "dft", "known_error": "In our tests its isomer shifts missed 27 measured ones by 0.12 mm/s on average, and its splittings were typically a quarter off, and too large for tin(II)."}, "notes": ["The parameters are for atoms at rest. Velocities are for the γ ray of 23.87 keV. The splitting has the sign of eQVzz, for the excited level's tabulated quadrupole moment Q of −132 mb (Stone, IAEA, INDC(NDS)-0833, 2021).", "The hyperfine field rests on the calculated magnetic order, leaves out its orbital and dipolar parts, and isn't given as a value. At Sb in Pd₂MnSb it was 15% too large (Phys. Rev. C 13, OSTI 7362589).", "The isomer shift is against CaSnO₃ or SnO₂, from the density at the nucleus by a straight line that is fitted to the measured shifts of 27 sites. How well it ranks similar crystals hasn't been tested.", "Spin–orbit coupling is left out, which can move the gradients at and beside Sn. In our tests it moved some heavy elements' by next to nothing, and Bi's in Bi₂Se₃ by over half.", "The gradients are those of the magnetic state, whose order, uneven filling of the orbitals or slight distortion can give a site a gradient or an asymmetry that the structure's symmetry forbids."], "caution": "The crystal's structure or ground state is in some doubt; see the notes after the results.", "values": {"sites": {"Sn": {"isomer_shift_mm_per_s": 1.5, "quadrupole_splitting_mm_per_s": 0.08, "Vzz_1e21_V_per_m2": -0.93, "asymmetry": 0, "Vzz_axis": "along c (towards a neighbouring Rh)", "contact_hyperfine_field_T": null}}}, "structure": {"cell": {"a": 4.756, "c": 23.301}, "sites": [["Y", "3a", 0, 0, 0], ["Y", "6c", 0, 0, 0.2457], ["Rh", "6c", 0, 0, 0.1251], ["Rh", "6c", 0, 0, 0.3774], ["Sn", "3b", 0, 0, 0.5]], "relaxed_in": "r²SCAN", "starting_structure": "a calculated one from the Alexandria database"}, "ground_state": {"method": "r²SCAN", "program": "dft", "energy_above_hull_meV_per_atom": 49, "magnetic_order": "ferromagnetic", "kind_of_order_is_decided_in_this_method": false}, "notes_on_the_results": {"notes": ["At Sn the calculation gives a contact hyperfine field of +4.2 T, counted as positive along the crystal's net spin moment.", "By Löwdin's projections, Sn's valence shell holds 1.31 s and 2.81 p electrons, of which the p orbital along the axis of Vzz holds 0.93 electrons, and the two across it 0.94 each on average. These counts move charge from anions to cations, so they compare only between sites with like neighbours, and to about 0.03 electron. In our tests an imbalance of under 0.2 electron followed the gradient poorly. In a few test crystals an s electron was worth about +3.6 mm/s of shift, and a p electron −0.4.", "The remaining notes are on the crystal's structure and ground state.", "The magnetic order is undecided, since the lowest states are too close to rank with confidence. DFT often gives a metal weak moments that the real one lacks, so this one's may not be real."]}, "run_times": {"this_property": ["r²SCAN single point with electric field gradients, 2 runs (8 atoms, spin-polarised): 32 s (1,323 k-points) and 63 s (2,916 k-points) on 16 vCPUs (AMD EPYC).", "r²SCAN single point (8 atoms, 784 k-points, spin-polarised): 30 s on 16 vCPUs (AMD EPYC).", "Together these used 33 vCPU-minutes."]}}